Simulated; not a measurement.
{"material": "amorphous Ga₁O₀.₉₁N₀.₃₉ on GaN", "family": "amorphous insulators on GaN and silicon carbide", "design": {"channel": "GaN", "host": "Ga", "guest": null, "share": 0.2, "nitrogen": 0.3}, "what": "one cell of amorphous Ga₁O₀.₉₁N₀.₃₉", "formula": "Ga56N22O51", "method": "Quenched from the melt with the learned potential PET-MAD, which also gave the vibrations, and relaxed with its cell in r²SCAN (our DFT code). The gap with vibrations is from one snapshot, so its difference from the gap at rest is noisy. A gap is at Γ. It passes over one filled level for every 20 anions, and up to as many empty ones that are spread over fewer than ten atoms. The optical permittivity is from r²SCAN in VASP.", "check_against_measurements": {"summary": "Barriers for holes were compared with 18 photoemission values from three groups, mostly of simple oxides on GaN. A change of insulator within one group's values was 0.63 eV off, against 1.03 eV for predicting no change, but among the metal oxides alone it was hardly better than predicting no change. Barriers for electrons failed the same check (1.6 eV off, no better than no change), and oxynitrides, the interface's own dipole and the other properties are unchecked.", "properties": {"barrier for holes": {"bar": "missed, with an error in a change of 0.63 eV, where 0.5 was allowed and predicting no change gives 1.03", "least_change_taken_as_resolved": "0.65 eV"}}, "failed": {"barrier for electrons": "an error in a change of 1.63 eV, against a bar of 0.50 and 1.60 for predicting no change"}}, "known_limit": "Against 12 measured cases on GaN and SiC, ten of this method's conduction edges were within about 0.8 eV, as often high as low. MgO's was about 3 eV too low, and that of an oxide of Al and Ti 1.5 eV too high. So a change in the barrier for electrons between insulators was no better than predicting none.", "caveats": ["By our own rule, a cell is partly crystallised if its cations' strongest Bragg peak is over half a perfect crystal's. Glassy ones have 0.15 to 0.4 of it, and some lie between.", "The hybrid's gaps of these glasses can miss those of real films by about 2 eV either way. Silica's is 9.9 eV against a measured 8.9 (Afanas'ev and Stesmans, 2000), and MgO's barriers on GaN are 2.3 eV for holes and 0.1 for electrons, against a measured 1.2 and 2.8 (Supardan and colleagues, 2019)."], "quench_ps": 14.1, "partly_crystallised": false, "density_g_cm3": 5.173, "optical_permittivity_zz": 4.195, "gap_ev": {"r2scan": 1.732, "hse06": 2.681, "dielectric_dependent_pbe0": 3.307, "dielectric_dependent_pbe0_with_vibrations": 3.317}, "cations": {"Ga": {"anions_around": 4.214, "median_bond_angstrom": 1.909}}, "largest_force_left_ev_angstrom": 0.013, "structure_from_learned_potential": {"lattice_angstrom": [[11.764, 0.0, 0.0], [0.0, 11.764, 0.0], [0.0, 0.0, 11.764]], "sites_fractional": [["N", 0.4946, 0.7487, 0.9678], ["Ga", 0.5666, 0.6564, 0.3971], ["Ga", 0.7482, 0.2683, 0.8363], ["O", 0.2614, 0.8152, 0.3297], ["O", 0.5461, 0.6343, 0.5776], ["Ga", 0.0522, 0.1945, 0.2455], ["Ga", 0.2245, 0.4149, 0.6959], ["Ga", 0.5436, 0.9057, 0.952], ["N", 0.2536, 0.8512, 0.0351], ["O", 0.4816, 0.3702, 0.2635], ["O", 0.8966, 0.0596, 0.0069], ["Ga", 0.9856, 0.4141, 0.8492], ["O", 0.3991, 0.7529, 0.7397], ["O", 0.2981, 0.4026, 0.4383], ["O", 0.4858, 0.5319, 0.7791], ["N", 0.6765, 0.6877, 0.7951], ["N", 0.0678, 0.1433, 0.8014], ["Ga", 0.0894, 0.833, 0.0197], ["Ga", 0.2577, 0.6894, 0.6995], ["N", 0.9225, 0.4903, 0.4756], ["Ga", 0.9102, 0.5656, 0.6238], ["N", 0.572, 0.037, 0.3217], ["N", 0.7431, 0.5421, 0.6148], ["O", 0.0971, 0.9548, 0.917], ["O", 0.4379, 0.9278, 0.5397], ["Ga", 0.6208, 0.3745, 0.3232], ["Ga", 0.7614, 0.171, 0.4922], ["O", 0.8684, 0.7049, 0.3607], ["O", 0.2205, 0.223, 0.2679], ["Ga", 0.3338, 0.3304, 0.3034], ["O", 0.7055, 0.906, 0.94], ["O", 0.083, 0.0815, 0.3486], ["O", 0.798, 0.0271, 0.4196], ["Ga", 0.9676, 0.8176, 0.261], ["O", 0.8945, 0.3145, 0.7674], ["N", 0.3063, 0.279, 0.6953], ["Ga", 0.6941, 0.934, 0.5122], ["N", 0.271, 0.957, 0.7587], ["O", 0.4328, 0.01, 0.9291], ["Ga", 0.0419, 0.0972, 0.9601], ["Ga", 0.2552, 0.1032, 0.3696], ["O", 0.0099, 0.3174, 0.3434], ["Ga", 0.6876, 0.6966, 0.6235], ["Ga", 0.207, 0.2323, 0.8133], ["O", 0.2678, 0.1482, 0.9376], ["O", 0.6687, 0.418, 0.809], ["N", 0.7428, 0.3118, 0.4139], ["Ga", 0.7687, 0.5637, 0.8481], ["Ga", 0.0834, 0.7323, 0.4978], ["Ga", 0.7224, 0.0179, 0.2762], ["O", 0.2212, 0.7757, 0.5673], ["Ga", 0.5977, 0.4847, 0.6654], ["Ga", 0.7631, 0.4653, 0.4761], ["Ga", 0.9339, 0.165, 0.7086], ["O", 0.9059, 0.8281, 0.8056], ["Ga", 0.7432, 0.7667, 0.2936], ["O", 0.1561, 0.6648, 0.8192], ["O", 0.0359, 0.4868, 0.9956], ["Ga", 0.1229, 0.0, 0.7323], ["O", 0.7944, 0.5595, 0.0095], ["O", 0.1067, 0.1689, 0.0907], ["N", 0.9192, 0.5519, 0.7896], ["N", 0.4384, 0.1777, 0.1019], ["Ga", 0.5286, 0.7538, 0.1296], ["O", 0.6525, 0.5227, 0.3793], ["Ga", 0.7935, 0.9508, 0.0626], ["O", 0.5657, 0.4492, 0.0367], ["Ga", 0.1813, 0.4956, 0.4891], ["Ga", 0.3377, 0.7174, 0.0096], ["N", 0.9893, 0.7076, 0.6224], ["Ga", 0.2757, 0.9733, 0.9178], ["Ga", 0.9979, 0.694, 0.8163], ["O", 0.2187, 0.0026, 0.4891], ["O", 0.3838, 0.6942, 0.1637], ["Ga", 0.918, 0.852, 0.6445], ["O", 0.0346, 0.8507, 0.4052], ["N", 0.1472, 0.3918, 0.8338], ["O", 0.6197, 0.6902, 0.235], ["O", 0.31, 0.5732, 0.9702], ["N", 0.6326, 0.0851, 0.5645], ["O", 0.4169, 0.3233, 0.9299], ["N", 0.8169, 0.8848, 0.2104], ["O", 0.1046, 0.391, 0.5785], ["O", 0.8952, 0.2011, 0.2082], ["O", 0.5337, 0.9129, 0.1176], ["Ga", 0.9606, 0.5762, 0.3318], ["Ga", 0.504, 0.0769, 0.4586], ["N", 0.7917, 0.3035, 0.9822], ["Ga", 0.4112, 0.5409, 0.5379], ["Ga", 0.4572, 0.3455, 0.1012], ["Ga", 0.1765, 0.5213, 0.9264], ["O", 0.6549, 0.7958, 0.4274], ["O", 0.1206, 0.6081, 0.3985], ["O", 0.7825, 0.1275, 0.7576], ["Ga", 0.746, 0.8346, 0.8045], ["Ga", 0.9824, 0.3388, 0.4959], ["O", 0.0108, 0.672, 0.2009], ["O", 0.5606, 0.936, 0.765], ["O", 0.9051, 0.4832, 0.2158], ["O", 0.0737, 0.8973, 0.1673], ["O", 0.5843, 0.1844, 0.8354], ["Ga", 0.0562, 0.994, 0.4732], ["O", 0.4954, 0.4049, 0.5694], ["Ga", 0.4803, 0.0495, 0.1922], ["Ga", 0.8144, 0.1835, 0.0757], ["Ga", 0.4125, 0.9117, 0.7014], ["Ga", 0.9467, 0.5854, 0.0804], ["O", 0.7152, 0.3585, 0.1985], ["N", 0.3866, 0.1849, 0.4325], ["Ga", 0.5206, 0.4248, 0.886], ["N", 0.001, 0.9896, 0.6246], ["Ga", 0.373, 0.2827, 0.5565], ["O", 0.7099, 0.0752, 0.1259], ["Ga", 0.8586, 0.3408, 0.276], ["Ga", 0.2658, 0.2105, 0.099], ["Ga", 0.5161, 0.6814, 0.8247], ["Ga", 0.7231, 0.4247, 0.0587], ["N", 0.7535, 0.8473, 0.6337], ["N", 0.4136, 0.6231, 0.4048], ["O", 0.3197, 0.0178, 0.2435], ["O", 0.9947, 0.7173, 0.9806], ["O", 0.3031, 0.3666, 0.1399], ["Ga", 0.3195, 0.6741, 0.3007], ["N", 0.2719, 0.5488, 0.6196], ["Ga", 0.2333, 0.8988, 0.1933], ["O", 0.9075, 0.2113, 0.5558], ["Ga", 0.6299, 0.0778, 0.728], ["Ga", 0.4555, 0.1671, 0.9364], ["Ga", 0.3041, 0.8733, 0.4763]]}, "structure_after_r2scan": {"lattice_angstrom": [[11.657, -0.288, 0.106], [-0.288, 11.767, 0.057], [0.106, 0.057, 11.775]], "sites_fractional": [["N", 0.4905, 0.7477, 0.974], ["Ga", 0.5625, 0.6537, 0.3925], ["Ga", 0.7541, 0.2621, 0.8357], ["O", 0.2789, 0.8247, 0.3366], ["O", 0.5478, 0.6506, 0.5642], ["Ga", 0.0513, 0.1973, 0.2477], ["Ga", 0.2053, 0.4118, 0.6931], ["Ga", 0.542, 0.9051, 0.9548], ["N", 0.254, 0.8481, 0.0385], ["O", 0.4765, 0.3675, 0.2721], ["O", 0.9023, 0.0656, 0.0027], ["Ga", 0.9712, 0.4044, 0.8644], ["O", 0.402, 0.7505, 0.7439], ["O", 0.2786, 0.3897, 0.4372], ["O", 0.4878, 0.5281, 0.7802], ["N", 0.6744, 0.6843, 0.7976], ["N", 0.0727, 0.1419, 0.8], ["Ga", 0.0885, 0.8332, 0.0273], ["Ga", 0.2583, 0.6884, 0.7012], ["N", 0.9189, 0.4986, 0.4679], ["Ga", 0.9111, 0.5613, 0.6267], ["N", 0.5805, 0.0532, 0.3194], ["N", 0.7394, 0.5399, 0.6148], ["O", 0.0975, 0.9528, 0.9249], ["O", 0.4434, 0.9313, 0.5448], ["Ga", 0.6182, 0.3694, 0.3264], ["Ga", 0.7678, 0.1704, 0.4905], ["O", 0.8529, 0.7108, 0.3526], ["O", 0.2272, 0.228, 0.2656], ["Ga", 0.3181, 0.3591, 0.2914], ["O", 0.7061, 0.9028, 0.9404], ["O", 0.0837, 0.0874, 0.3501], ["O", 0.8048, 0.0308, 0.4155], ["Ga", 0.9643, 0.8204, 0.2649], ["O", 0.8939, 0.3106, 0.7577], ["N", 0.2757, 0.2746, 0.6765], ["Ga", 0.7001, 0.9323, 0.5109], ["N", 0.2728, 0.954, 0.7595], ["O", 0.4346, 0.0101, 0.9288], ["Ga", 0.0536, 0.098, 0.9594], ["Ga", 0.2649, 0.1107, 0.368], ["O", 0.0089, 0.3241, 0.3365], ["Ga", 0.6865, 0.6931, 0.6281], ["Ga", 0.2154, 0.2366, 0.821], ["O", 0.2561, 0.1384, 0.9455], ["O", 0.6668, 0.4111, 0.8124], ["N", 0.7424, 0.3128, 0.4139], ["Ga", 0.7648, 0.5631, 0.851], ["Ga", 0.0901, 0.7328, 0.4963], ["Ga", 0.7308, 0.0302, 0.2711], ["O", 0.2268, 0.7769, 0.5703], ["Ga", 0.6009, 0.47, 0.6743], ["Ga", 0.7577, 0.4686, 0.4748], ["Ga", 0.9409, 0.162, 0.7061], ["O", 0.9081, 0.8215, 0.8042], ["Ga", 0.7332, 0.7808, 0.2862], ["O", 0.1537, 0.6617, 0.821], ["O", 0.0329, 0.489, 0.0018], ["Ga", 0.1306, 0.0075, 0.7264], ["O", 0.7894, 0.5613, 0.0114], ["O", 0.1037, 0.1771, 0.0943], ["N", 0.9157, 0.5458, 0.7934], ["N", 0.4455, 0.1799, 0.0962], ["Ga", 0.5135, 0.7554, 0.137], ["O", 0.6512, 0.5206, 0.3756], ["Ga", 0.7953, 0.9551, 0.0583], ["O", 0.5684, 0.4327, 0.0292], ["Ga", 0.1919, 0.5055, 0.4903], ["Ga", 0.3302, 0.713, 0.0166], ["N", 0.9922, 0.7054, 0.621], ["Ga", 0.2733, 0.9698, 0.9189], ["Ga", 0.9966, 0.6905, 0.8206], ["O", 0.2192, 0.0072, 0.4872], ["O", 0.3656, 0.6909, 0.1739], ["Ga", 0.9232, 0.8482, 0.644], ["O", 0.0356, 0.8492, 0.4072], ["N", 0.1391, 0.3869, 0.8394], ["O", 0.6118, 0.6923, 0.2327], ["O", 0.3107, 0.5717, 0.9641], ["N", 0.642, 0.0814, 0.5663], ["O", 0.4067, 0.3012, 0.892], ["N", 0.8207, 0.8952, 0.2064], ["O", 0.0866, 0.4189, 0.5814], ["O", 0.8885, 0.1951, 0.2127], ["O", 0.5263, 0.9147, 0.121], ["Ga", 0.935, 0.5803, 0.3252], ["Ga", 0.5126, 0.0777, 0.4622], ["N", 0.817, 0.3139, 0.9759], ["Ga", 0.4192, 0.5471, 0.5476], ["Ga", 0.4714, 0.3379, 0.1174], ["Ga", 0.1729, 0.5191, 0.9236], ["O", 0.6467, 0.8106, 0.4164], ["O", 0.1507, 0.6202, 0.3939], ["O", 0.793, 0.1134, 0.7635], ["Ga", 0.7479, 0.833, 0.8053], ["Ga", 0.9805, 0.3483, 0.4885], ["O", 0.0064, 0.6706, 0.2057], ["O", 0.5638, 0.9321, 0.7693], ["O", 0.8847, 0.4808, 0.2116], ["O", 0.0802, 0.8949, 0.1748], ["O", 0.6019, 0.179, 0.8384], ["Ga", 0.0566, 0.9957, 0.4715], ["O", 0.4947, 0.4063, 0.5734], ["Ga", 0.4863, 0.0549, 0.1929], ["Ga", 0.8255, 0.1868, 0.0692], ["Ga", 0.4155, 0.9094, 0.7049], ["Ga", 0.9434, 0.5873, 0.0803], ["O", 0.7016, 0.3402, 0.1929], ["N", 0.3978, 0.1797, 0.4401], ["Ga", 0.5112, 0.4155, 0.8844], ["N", 0.0043, 0.9916, 0.6238], ["Ga", 0.3678, 0.2813, 0.552], ["O", 0.7103, 0.0784, 0.1149], ["Ga", 0.8511, 0.3348, 0.2758], ["Ga", 0.2688, 0.2078, 0.0988], ["Ga", 0.5122, 0.6777, 0.8329], ["Ga", 0.7293, 0.4193, 0.0596], ["N", 0.7574, 0.8442, 0.6317], ["N", 0.4101, 0.5977, 0.3969], ["O", 0.3215, 0.0276, 0.2378], ["O", 0.99, 0.7179, 0.9844], ["O", 0.3133, 0.3702, 0.1272], ["Ga", 0.3044, 0.6721, 0.3205], ["N", 0.2758, 0.548, 0.6253], ["Ga", 0.2422, 0.8965, 0.1968], ["O", 0.9126, 0.2149, 0.5524], ["Ga", 0.6416, 0.0703, 0.7283], ["Ga", 0.4669, 0.1647, 0.9349], ["Ga", 0.3072, 0.8846, 0.4815]]}, "run_times": ["r²SCAN and HSE06 on the channel's crystal in our DFT code (4 atoms): 11 s on 16 vCPUs (Intel Xeon).", "melt, quench and vibrations of the glass with PET-MAD, 6 runs (129 atoms): 2,944 to 3,300 s each on 4 vCPUs (AMD EPYC).", "r²SCAN relaxation of the glass in our DFT code, 6 runs (129 atoms): 248 to 1,184 s each on 16 vCPUs (Intel Xeon).", "levels of the glass in our DFT code, once with HSE06 and twice with dielectric-dependent PBE0, 6 runs (129 atoms): 490 to 1,210 s each on 16 vCPUs (AMD EPYC, Intel Xeon).", "melt and quench of the insulator on the channel with PET-MAD, 10 runs (314 atoms): 1,257 to 2,028 s each on 16 vCPUs (AMD EPYC, Intel Xeon).", "r²SCAN relaxation of the stack in our DFT code, 10 runs (404 atoms): 375 to 792 s each on 16 vCPUs (AMD EPYC, Intel Xeon)."]}